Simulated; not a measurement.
{"formula": "Sr8AsP3Cl4", "space_group": "R-3m", "property": "electric field gradients and quadrupole couplings", "method": {"name": "r²SCAN+rVV10", "program": "dft", "known_error": "In our tests on 74 crystals, 83 quadrupole couplings of various elements lay typically 10% from the measured ones, and within 25% four times in five, though small ones can be far off."}, "notes": ["The gradients are for atoms at rest. Vzz is the tensor's principal value of largest size. A coupling is the size of eQVzz/h, for the isotope's tabulated quadrupole moment Q (Stone, IAEA, INDC(NDS)-0833, 2021). A site's number counts its element's sites in the structure's order.", "The remaining notes are on the crystal's structure and ground state.", "The gap in r²SCAN+rVV10 is typically 20 to 30% too narrow, by our tests."], "values": {"sites": {"Sr1": {"Vzz_1e21_V_per_m2": 4.2, "asymmetry": 0.0, "isotope": "87Sr", "quadrupole_coupling_size_MHz": 31.0, "highest_NQR_line_MHz": 5.16}, "Sr2": {"Vzz_1e21_V_per_m2": 4.23, "asymmetry": 0.07, "isotope": "87Sr", "quadrupole_coupling_size_MHz": 31.2, "highest_NQR_line_MHz": 5.19}, "As": {"Vzz_1e21_V_per_m2": 4.76, "asymmetry": 0.0, "isotope": "75As", "quadrupole_coupling_size_MHz": 35.8, "highest_NQR_line_MHz": 17.9}, "P": {"Vzz_1e21_V_per_m2": 2.0, "asymmetry": 0.13}, "Cl1": {"Vzz_1e21_V_per_m2": -2.03, "asymmetry": 0.0, "Vzz_axis": "along c", "isotope": "35Cl", "quadrupole_coupling_size_MHz": 4.01, "highest_NQR_line_MHz": 2.01}, "Cl2": {"Vzz_1e21_V_per_m2": -2.29, "asymmetry": 0.15, "Vzz_axis": "along c", "isotope": "35Cl", "quadrupole_coupling_size_MHz": 4.52, "highest_NQR_line_MHz": 2.27}}}, "structure": {"cell": {"a": 8.86, "c": 21.034}, "sites": [["Sr", "6c", 0, 0, 0.2595], ["Sr", "18h", 0.165, 0.835, 0.5925], ["As", "3a", 0, 0, 0], ["P", "9e", 0.5, 0, 0], ["Cl", "3b", 0, 0, 0.5], ["Cl", "9d", 0.5, 0, 0.5]], "relaxed_in": "r²SCAN+rVV10", "starting_structure": "a calculated one from the Alexandria database"}, "ground_state": {"method": "r²SCAN+rVV10", "program": "dft", "energy_above_hull_meV_per_atom": 16, "magnetic_order": "none"}, "notes_on_the_results": {"notes": ["By Löwdin's projections, Cl1's p orbital along the axis of Vzz holds 1.82 electrons, and the two across it 1.82 each on average; Cl2's p orbital along the axis of Vzz holds 1.83 electrons, and the two across it 1.82 each on average. These counts move charge from anions to cations, so they compare only between sites with like neighbours, and to about 0.03 electron. In our tests an imbalance of under 0.2 electron followed the gradient poorly."]}, "run_times": {"this_property": ["r²SCAN+rVV10 single point with electric field gradients (16 atoms, 108 k-points): 5 s on 16 vCPUs (AMD EPYC).", "r²SCAN+rVV10 single point (16 atoms, 108 k-points): 13 s on 16 vCPUs (Intel Xeon).", "Together these used 4.8 vCPU-minutes."]}}